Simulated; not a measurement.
{"formula": "Li4Zn(NH2)6", "space_group": "C222_1", "property": "band gap", "method": {"name": "HSE06, without phonons or spin–orbit coupling, but for the values that name the coupling", "program": "dft"}, "structure": {"cell": {"a": 4.896, "b": 15.46, "c": 9.91}, "sites": [["Li", "4a", 0.0034, 0, 0], ["Li", "4b", 0, 0.3418, 0.25], ["Li", "4b", 0, 0.8409, 0.25], ["Li", "4b", 0, 0.9978, 0.25], ["Zn", "4b", 0, 0.1699, 0.25], ["N", "8c", 0.2028, 0.0867, 0.3738], ["N", "8c", 0.2387, 0.0812, 0.8683], ["N", "8c", 0.2492, 0.2529, 0.148], ["H", "8c", 0.0745, 0.2814, 0.6365], ["H", "8c", 0.0862, 0.4533, 0.3835], ["H", "8c", 0.0981, 0.4205, 0.8466], ["H", "8c", 0.1783, 0.2584, 0.0518], ["H", "8c", 0.2181, 0.1185, 0.4636], ["H", "8c", 0.2323, 0.1198, 0.9519]], "relaxed_in": "r²SCAN", "starting_structure": "a calculated one from the Materials Project"}, "values": {"band_gap_eV": 4.39, "gap_type": "direct", "valence_top_at": "Γ", "conduction_bottom_at": "Γ", "least_direct_gap_eV": 4.39, "band_gap_with_spin_orbit_eV": 4.39}, "ground_state": {"method": "r²SCAN", "program": "dft", "energy_above_hull_meV_per_atom": 0, "band_gap_eV": 3.36, "magnetic_order": "none"}, "notes_on_the_results": {"notes": ["Spin–orbit coupling doesn't change the gap in r²SCAN on this structure, and so is taken not to change HSE06's."], "on_the_method": {"known_error": "In our tests on crystals other than halides to which it gave 4 to 6 eV, HSE06 missed 14 measured band gaps by 0.4 eV on average, nearly always too narrow, and 28 edges of absorption by as much, either way."}}, "run_times": {"this_property": ["HSE06 single point with band energies (46 atoms, 20 k-points, bands at 4 k-points): 26 s on 16 vCPUs (AMD EPYC).", "r²SCAN+SOC single point with band energies (46 atoms, 45 k-points, with a search for the band edges over many further k-points): 80 s on 16 vCPUs (AMD EPYC).", "Together these used 28 vCPU-minutes.", "Of these, the runs added for a study of the band edges with spin–orbit coupling (methods run: r²SCAN+SOC) used 21 vCPU-minutes.", "A calculation may also rest on runs that weren't added for it."]}}